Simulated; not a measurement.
{"formula": "HfNiPd", "space_group": "Amm2", "property": "Bader charges", "method": {"name": "r²SCAN, with Bader's analysis of the density", "program": "our DFT code", "known_error": "In our tests on over 100 crystals, our DFT code's and VASP's mean charges of an element differed by 0.01 e in the median, and by about 0.3 e at most, in perchlorates, where our DFT code's match a calculation with all the electrons."}, "notes": ["Sites are numbered by element in the order of the structure's list, and are given only where an element's atoms differ by 0.05 e or more.", "A Bader charge is not an oxidation state: in a salt it's usually smaller, and in an alloy it also counts how the atoms share the space.", "Our own script averages the atoms' charges, and gives any maximum of the density on a bond between two like atoms of a non-metal or metalloid to those atoms.", "Electrons between the atoms, as in an electride, count as an atom's unless the density has a maximum there.", "The values leave out spin–orbit coupling."], "structure": {"cell": {"a": 4.077, "b": 3.559, "c": 12.664}, "sites": [["Hf", "2a", 0, 0, 0], ["Hf", "2b", 0.5, 0, 0.2011], ["Ni", "2a", 0, 0, 0.3479], ["Ni", "2b", 0.5, 0, 0.5313], ["Pd", "2a", 0, 0, 0.6787], ["Pd", "2b", 0.5, 0, 0.8601]], "relaxed_in": "r²SCAN", "starting_structure": "a calculated one from the Alexandria database"}, "values": {"mean_charges_e": {"Hf": 1.65, "Ni": -0.63, "Pd": -1.02}, "charges_of_unlike_sites_e": {"Hf1": 1.63, "Hf2": 1.68, "Ni1": -0.43, "Ni2": -0.82, "Pd1": -1.18, "Pd2": -0.87}, "mean_basin_volumes_Å3": {"Hf": 13.0, "Ni": 14.5, "Pd": 18.4}}, "ground_state": {"method": "r²SCAN", "program": "our DFT code", "energy_above_hull_meV_per_atom": 96, "magnetic_order": "none"}, "run_times": {"this_property": ["Our DFT code, r²SCAN single point with Bader charges (6 atoms, 900 k-points): 79 s on 4 vCPUs (Intel Xeon)."]}}